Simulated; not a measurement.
{"formula": "Ba2Fe2O5", "space_group": "C2/c", "property": "magnetic ordering temperature, exchange couplings and magnons", "method": {"name": "r²SCAN linear response, with a classical Monte Carlo", "program": "The DFT code and UppASD 6.0.2", "known_error": "On insulators it came within a fifth of the measured ordering temperature for 10 of 16 in our first test, but within a quarter for only 3 of 11 in a second, where it gave 0.5 to 5 times the measured one."}, "notes": ["The spins are turned slightly, with all the electrons free to relax, and the energy is mapped on E = −Σ J e·e over pairs of unit vectors, so a positive J favours parallel spins.", "The magnons are from linear spin-wave theory without anisotropy.", "The response is on a k-mesh of 75 points, with 192 empty bands and a smearing of 0.05 eV.", "The response leaves out the U with which the crystal was relaxed.", "The Curie–Weiss temperature is much rougher than an ordering temperature, and can have the wrong sign where couplings compete.", "A coupling's neighbours are the number of such pairs that an atom of its first site has, on average.", "With the same couplings, quantum spins S would have mean-field and Curie–Weiss temperatures (S + 1)/S times as large as these classical ones.", "For Cr, Mn, Fe and Ni, r²SCAN's couplings are about 1.1 to 1.7 times too strong (judging by Alaei et al., arXiv:2504.15764). Classical spins order too low, which partly hides that in the temperature.", "An element's sites are numbered as they come in the structure.", "The remaining notes are on the crystal's structure and ground state.", "In our tests on oxides, the gap in r²SCAN with a U missed measured ones by 0.5 eV on average, and was about as often too wide as too narrow.", "r²SCAN+U can choose the wrong magnetic order, or give one to a crystal that really has none."], "caution": "The crystal's structure or ground state is in some doubt; see the notes after the results.", "structure": {"cell": {"a": 8.567, "b": 8.28, "c": 8.239, "beta": 91.08}, "sites": [["Ba", "8f", 0.2357, 0.4654, 0.7002], ["Fe", "8f", 0.0294, 0.2233, 0.975], ["O", "4a", 0, 0, 0], ["O", "4c", 0.25, 0.25, 0], ["O", "4e", 0, 0.7414, 0.25], ["O", "8f", 0.106, 0.347, 0.4147]], "relaxed_in": "r²SCAN+U (U = 2.5 eV on Fe)", "starting_structure": "a calculated one from the Open Quantum Materials Database"}, "values": {"neel_temperature_K": 621, "mean_field_temperature_K": 1200, "curie_weiss_temperature_K": -1180, "model_keeps_the_order": true, "magnon_bandwidth_meV": 135, "fastest_magnon_speed_km_per_s": 48, "slowest_magnon_speed_km_per_s": 29, "mean_spins_with_what_they_induce_μB": {"Fe": 4.64}, "chief_couplings": [{"pair": "Fe–Fe", "distance_Å": 3.73, "neighbours": 1, "spins": "opposed", "J_meV": -108.0}, {"pair": "Fe–Fe", "distance_Å": 3.76, "neighbours": 1, "spins": "opposed", "J_meV": -110.0}, {"pair": "Fe–Fe", "distance_Å": 3.82, "neighbours": 1, "spins": "opposed", "J_meV": -88.9}]}, "ground_state": {"method": "r²SCAN+U", "program": "dft", "energy_above_hull_meV_per_atom": 21, "magnetic_order": "antiferromagnetic"}, "notes_on_the_results": {"notes": ["In this calculation it is an insulator. The moment on O4 (0.27 μB) counts as induced, and not as a spin.", "All of one atom's couplings add up to: Fe +310 meV. In such a sum each counts as positive where it favours this order. The model fades them out between 7 and 14 Å, and each sum is of the faded ones, though the chief couplings are given whole. In the model, parallel spins lie 308 meV per spin above this order, with the structure held.", "In the model this order is stable against every small turn, so no spiral, canting or other order lies lower.", "The remaining notes are on the crystal's structure and ground state.", "The crystal lies 21 meV per atom above another structure of this formula, one from the Materials Project in space group P2_1/c."]}, "run_times": {"this_property": ["r²SCAN single point (18 atoms, 72 k-points, spin-polarised, light settings): 15 s on 16 vCPUs (Intel Xeon).", "r²SCAN single point with exchange couplings (18 atoms, 75 k-points, spin-polarised): 8.7 min on 16 vCPUs (Intel Xeon).", "UppASD, classical Heisenberg Monte Carlo temperature scan with the model's ground state and spin waves (4 spins and 324 couplings per cell, supercells of some thousands of spins): 15 s on 16 vCPUs (Intel Xeon).", "Together these used 2.5 vCPU-hours."]}}